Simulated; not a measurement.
{"formula": "Fe3Co", "space_group": "Cmcm", "property": "orbital make-up of the electronic states", "method": {"name": "r²SCAN, with Löwdin's projections of the states", "program": "our DFT code", "known_error": "In our tests on 61 crystals, our DFT code and VASP agreed within 0.05 eV on a centre and 1 point on a share nine times in ten, but another choice of orbitals often changes a share by 10 to 60% of itself, and typically moves a centre by 0.1 eV, or by 0.3 for an early metal's d and 0.7 for a metal's p."}, "notes": ["Our DFT code projects the states on free atoms' orbitals, made orthogonal by Löwdin's method, and our own script averages over energy, so counts and shares are approximate.", "A shell's centre is the mean energy of the middle 80% of its filled states, over all its element's atoms, and its marks are the means around their 10% and 90% points. Its count includes its share of the bonds, so a formally empty shell has one too.", "Energies are from the Fermi level, and states are counted down to −12 eV. A shell may have gaps between its marks, so its centre is a mean and needn't be a level. Weight in a distant band can pull a mark far out, and the centre too.", "Densities of states are of both spins, and are converged to about 5%, except beside narrow peaks and in dips. Those at the Fermi level are averaged over about 0.1 eV, so beside a steep edge they take in its tail.", "The rest of the states lies in shells that aren't named, such as most elements' outer s, or in no orbital, as between the atoms. Most metals' empty p shells aren't projected on, so their neighbours' counts and shares take in part of that weight.", "The remaining notes are on the crystal's structure and ground state.", "r²SCAN puts the magnetic metals Cr, Fe and Co too low in energy beside many of their compounds, so one that has been made can seem unstable, most of all where that element is among its competing phases.", "r²SCAN can give a metal moments that are too large, or that the real one lacks, and can choose the wrong order."], "structure": {"cell": {"a": 5.696, "b": 8.019, "c": 4.012}, "sites": [["Fe", "4c", 0, 0.1221, 0.25], ["Fe", "8g", 0.2477, 0.3746, 0.25], ["Co", "4c", 0, 0.6261, 0.25]], "relaxed_in": "r²SCAN", "starting_structure": "a calculated one from the Alexandria database"}, "values": {"filled_shells": {"Fe 3d": {"electrons_per_atom": 6.8, "centre_eV": -2.52, "lower_mark_eV": -4.7, "upper_mark_eV": -0.8}, "Co 3d": {"electrons_per_atom": 7.8, "centre_eV": -2.59, "lower_mark_eV": -4.6, "upper_mark_eV": -1.1}}, "states_at_the_fermi_level_per_eV_per_atom": 0.3, "mean_states_per_eV_per_atom_in_ranges_from_the_fermi_level": {"−1.5 to 0 eV": 1.2, "−0.3 to 0 eV": 0.5, "0 to 0.3 eV": 0.33, "0 to 1.5 eV": 0.56}, "shares_at_the_fermi_level_percent": {"Fe 3d": 63, "Co 3d": 14, "the rest": 23}, "states_at_the_fermi_level_per_eV_per_atom_of_its_element": {"Fe 3d": 0.25, "Co 3d": 0.17}}, "ground_state": {"method": "r²SCAN", "program": "our DFT code", "energy_above_hull_meV_per_atom": 6, "magnetic_order": "ferromagnetic"}, "notes_on_the_results": {"notes": ["Within 1.5 eV of the Fermi level the density of states, per eV and atom and averaged over about 0.1 eV, is highest (2.09) at the lower end of that range. Within 1.5 eV of the Fermi level it is lowest (0.25) at +0.55 eV."]}, "run_times": {"this_property": ["Our DFT code, r²SCAN single point with density of states (8 atoms, 576 k-points, 3,136-point k-mesh for the density of states, spin-polarised): 49 s on 16 vCPUs (AMD EPYC)."]}}